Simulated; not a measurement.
{"formula": "KLiNpBr5", "space_group": "C2/c", "property": "relaxed structure and formation energy", "method": {"name": "r²SCAN+rVV10", "program": "dft", "known_error": "On compounds of Pa to Cm in our tests, with or without rVV10, it missed over 50 measured formation enthalpies by 0.07 to 0.08 eV per atom and 147 volumes by 2.2% on average."}, "notes": ["A learned potential took the relaxation's first steps, and DFT finished it. No distortion of lower symmetry was looked for, except any that an order of spins or orbitals brings, so the crystal may be unstable against one.", "The values with spin–orbit coupling rest on a further run, with no atom moved and the spins started along c. All the others leave it out. With Pa to Cm we haven't tested the coupling's effect on the formation energy against measurement, and it can differ much between functionals and between programs.", "The hull is built from a list of measured and predicted phases of these elements, in the same method. Most of those were relaxed by a learned potential and then loosely by DFT, which in a few left the potential's cell as it was.", "In our tests the cohesive energies of Th to Cm missed by up to 1 eV per atom.", "A label such as Br1 counts that element's sites, in the structure's order.", "The formation energy is relative to bcc K, bcc Li, α-Np and solid Br₂.", "Our list of phases has no other structure of this formula, so none was compared.", "A partly filled 5f shell has several states in r²SCAN, and a calculation can end in one that is up to 0.1 eV per atom above the lowest, with another gap and another ranking of the magnetic orders.", "The moments on neptunium are the spins alone, without the orbital moment, which opposes the spin and is usually as large or larger. The real moments on neptunium, and their order, may be quite different, or they may vanish.", "Neptunium has no stable isotope, so this crystal is radioactive.", "With spin–orbit coupling a gap in r²SCAN+rVV10 is usually too narrow, so it needn't be nearer the real one than the gap without.", "r²SCAN+rVV10 can choose the wrong magnetic order, or give one to a crystal that really has none."], "caution": "Some of these results are doubtful; see the notes after them.", "structure": {"cell": {"a": 9.115, "b": 12.545, "c": 10.255, "beta": 111.7}, "sites": [["K", "4e", 0, 0.3673, 0.25], ["Li", "4e", 0, 0.6867, 0.25], ["Np", "4a", 0, 0, 0], ["Br", "4e", 0, 0.106, 0.25], ["Br", "8f", 0.1332, 0.2, 0.6274], ["Br", "8f", 0.1803, 0.43, 0.9502]], "relaxed_in": "r²SCAN+rVV10", "before_relaxation": {"source": "a calculated one from the Alexandria database", "space_group": "C2/c", "cell": {"a": 9.433, "b": 12.801, "c": 10.646, "beta": 113.85}, "sites": [["K", "4e", 0, 0.3561, 0.25], ["Li", "4e", 0, 0.6904, 0.25], ["Np", "4a", 0, 0, 0], ["Br", "4e", 0, 0.0928, 0.25], ["Br", "8f", 0.1226, 0.2006, 0.6199], ["Br", "8f", 0.1845, 0.435, 0.9348]]}}, "values": {"formation_energy_eV_per_atom": -1.852, "energy_above_hull_meV_per_atom": 73, "cohesive_energy_eV_per_atom": 3.71, "band_gap_eV": 1.8, "gap_is_direct": true, "least_direct_gap_eV": 1.8, "density_g_per_cm3": 4.16, "volume_Å3_per_atom": 34.05, "magnetic_order": "ferromagnetic", "kind_of_order_is_decided_in_this_method": false, "net_moment_μB_per_formula_unit": 4.0, "formation_energy_with_spin_orbit_eV_per_atom": -1.819, "band_gap_with_spin_orbit_eV": 1.63, "dimensions_of_bonding": 3, "is_polar": false, "nearest_neighbours_Å": {"Li–Br": 2.49, "Np–Br": 2.88, "K–Br": 3.22}, "neighbours": {"K": "9 Br (5 at 3.22 to 3.30 and 4 at 4.06 to 4.17 Å) and 1 Li at 4.01 Å", "Li": "4 Br (2 at 2.49 and 2 at 2.56 Å) [LiBr₄ tetrahedron, angles 102 to 116°]", "Np": "6 Br (2 at 2.88, 2 at 2.89 and 2 at 2.90 Å) [NpBr₆ octahedron, angles 82 to 98°]", "Br1": "2 Np at 2.89 Å (125° apart) and 1 K at 3.28 Å", "Br2": "1 Li at 2.49 Å, 1 Np at 2.88 Å and 1 K at 3.22 Å", "Br3": "1 Li at 2.56 Å, 1 Np at 2.90 Å and 2 K at 3.30 and 4.06 Å"}, "lowest_mixture_of_other_formulas": [{"formula": "K2NpBr5", "space_group": "Pnma", "share_of_atoms": 0.5, "formation_energy_eV_per_atom": -2.006, "structure_is_by_analogy": true}, {"formula": "LiBr", "space_group": "Fm-3m", "share_of_atoms": 0.25, "formation_energy_eV_per_atom": -1.736, "structure_is_from": "the Materials Project"}, {"formula": "NpBr3", "space_group": "P6_3/m", "share_of_atoms": 0.25, "formation_energy_eV_per_atom": -1.952, "structure_is_from": "the Materials Project"}], "energy_above_that_mixture_meV_per_atom": 73}, "notes_on_the_results": {"notes": ["Through its 4 Br, Li shares corners with 4 Np. Through its 6 Br, Np shares corners with 4 Li and 2 Np (Np–Br–Np 125°). That count leaves out K.", "The magnetic order is undecided, since the lowest states are too close to rank with confidence.", "The band gap is direct, at Γ. Both edges of the gap belong to the majority spin. The conduction bands are as low at the zone-boundary point k = (0, 1, 0), to within 0.01 eV. r²SCAN puts the filled 5f levels of neptunium too high and the empty ones too low, so the real gap may be much wider than r²SCAN's, as it was by 1.5 to 2 eV in our tests of three dioxides. Here k is in the reciprocal axes of the conventional cell."]}, "run_times": {"relaxation_and_ground_state": ["The learned potential PET-OMat, first guess at the structure, which DFT may not use (16 atoms): 10 s on 4 vCPUs (AMD EPYC).", "r²SCAN+rVV10 single point, 12 runs (spin-polarised): from 27 s (16 atoms, 12 k-points, light settings) to 45 min (32 atoms, 48 k-points) on 16 vCPUs (Intel Xeon), summing to 2.4 h.", "r²SCAN+rVV10 single point, 4 runs (16 atoms, spin-polarised, light settings): from 5.9 min (16 k-points) to 8.3 min (18 k-points) on 4 vCPUs (Intel Xeon), summing to 28 min.", "r²SCAN+rVV10 single point, 2 runs (32 atoms, spin-polarised): 18 min (40 k-points) and 19 min (48 k-points) on 32 vCPUs (Intel Xeon).", "r²SCAN+rVV10 relaxation, with its SCF unconverged, 2 runs (spin-polarised): 91 s (16 atoms, 3×3×3 k-mesh) and 12 min (32 atoms, 48 k-points) on 16 vCPUs.", "r²SCAN+rVV10 relaxation (16 atoms, 3×3×3 k-mesh, spin-polarised, 12 steps): 25 min on 16 vCPUs (Intel Xeon).", "r²SCAN+rVV10 relaxation (32 atoms, 48 k-points, spin-polarised, 17 steps): 2.9 h on 32 vCPUs (Intel Xeon).", "r²SCAN+rVV10 single point, with its SCF unconverged, 2 runs (32 atoms, 48 k-points, spin-polarised): 12 min each on 16 vCPUs (Intel Xeon).", "r²SCAN+rVV10 single point with band energies, 3 runs (16 atoms, spin-polarised): from 3.5 min (12 k-points, bands at 15 k-points) to 11 min (96 k-points, bands at 51 k-points) on 16 vCPUs (Intel Xeon), summing to 20 min.", "r²SCAN+rVV10+SOC single point with band energies, 2 runs (16 atoms, 12 k-points): 6.7 min (bands at 15 k-points) and 18 min (with a search for the band edges over many further k-points) on 16 vCPUs (Intel Xeon).", "Together these used 180 vCPU-hours."]}}